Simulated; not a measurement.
{"formula": "Li2YMnSe4", "space_group": "P2/m", "property": "orbital make-up of the electronic states", "method": {"name": "r²SCAN, with Löwdin's projections of the states", "program": "our DFT code", "known_error": "In our tests on 61 crystals, our DFT code and VASP agreed within 0.05 eV on a centre and 1 point on a share nine times in ten, but another choice of orbitals often changes a share by 10 to 60% of itself, and typically moves a centre by 0.1 eV, or by 0.3 for an early metal's d and 0.7 for a metal's p."}, "notes": ["Our DFT code projects the states on free atoms' orbitals, made orthogonal by Löwdin's method, and our own script averages over energy, so counts and shares are approximate.", "A shell's centre is the mean energy of the middle 80% of its filled states, over all its element's atoms, and its marks are the means around their 10% and 90% points. Its count includes its share of the bonds, so a formally empty shell has one too.", "Energies are from the Fermi level, and states are counted down to −12 eV, or −17 for Y 4d and Se 4p. A shell may have gaps between its marks, so its centre is a mean and needn't be a level. Weight in a distant band can pull a mark far out, and the centre too.", "Densities of states are of both spins, and are converged to about 5%, except beside narrow peaks and in dips. Those at the Fermi level are averaged over about 0.1 eV, so beside a steep edge they take in its tail.", "The rest of the states lies in shells that aren't named, such as most elements' outer s, or in no orbital, as between the atoms. Most metals' empty p shells aren't projected on, so their neighbours' counts and shares take in part of that weight.", "The d shell of Y is wide enough to take in part of the neighbours' states, so its weight in the filled states and at the Fermi level can be too high.", "These states are calculated without spin–orbit coupling, which would split Se 4p.", "The remaining notes are on the crystal's structure and ground state.", "Without a U, r²SCAN can turn an insulating sulfide or selenide with moments into a metal, as r²SCAN did GaV₄S₈ in our tests, though most such metals had no gap in HSE06 either.", "r²SCAN can give a metal moments that are too large, or that the real one lacks, and can choose the wrong order."], "structure": {"cell": {"a": 6.73, "b": 3.922, "c": 6.776, "beta": 109.05}, "sites": [["Li", "1a", 0, 0, 0], ["Li", "1e", 0.5, 0.5, 0], ["Y", "1f", 0, 0.5, 0.5], ["Mn", "1g", 0.5, 0, 0.5], ["Se", "2m", 0.2695, 0, 0.7471], ["Se", "2n", 0.2706, 0.5, 0.2583]], "relaxed_in": "r²SCAN", "starting_structure": "a calculated one from the Alexandria database"}, "values": {"filled_shells": {"Y 4d": {"electrons_per_atom": 1.9, "centre_eV": null, "lower_mark_eV": null, "upper_mark_eV": -1.4}, "Mn 3d": {"electrons_per_atom": 5.3, "centre_eV": -3.32, "lower_mark_eV": -4.2, "upper_mark_eV": -1.6}, "Se 4p": {"electrons_per_atom": 4.9, "centre_eV": -2.39, "lower_mark_eV": -4.1, "upper_mark_eV": -0.9}}, "states_at_the_fermi_level_per_eV_per_atom": 0.23, "mean_states_per_eV_per_atom_in_ranges_from_the_fermi_level": {"−1.5 to 0 eV": 0.48, "−0.3 to 0 eV": 0.21, "0 to 0.3 eV": 0.29, "0 to 1.5 eV": 0.084}, "shares_at_the_fermi_level_percent": {"Se 4p": 71, "Mn 3d": 21, "Y 4d": 3, "the rest": 4}, "states_at_the_fermi_level_per_eV_per_atom_of_its_element": {"Y 4d": 0.049, "Mn 3d": 0.39, "Se 4p": 0.33}}, "ground_state": {"method": "r²SCAN", "program": "our DFT code", "energy_above_hull_meV_per_atom": 49, "magnetic_order": "ferromagnetic"}, "notes_on_the_results": {"notes": ["Part of Y 4d lies far down, among the s bands, which pull its lower mark down to −11.9 eV, and can pull its centre too, which comes out at −3.54 eV, so neither is given as a value.", "Within 1.5 eV of the Fermi level the density of states, per eV and atom and averaged over about 0.1 eV, is highest (0.91) at −1.45 eV. Unaveraged, it is under 0.002, as in a gap or a very light band, from about +0.57 to +1.47 eV."]}, "run_times": {"this_property": ["Our DFT code, r²SCAN single point with density of states (8 atoms, 324 k-points, 1,870-point k-mesh for the density of states, spin-polarised): 93 s on 16 vCPUs (Intel Xeon)."]}}